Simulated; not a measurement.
{"formula": "TmTl3", "space_group": "Pm-3m", "property": "electron–phonon coupling and superconductivity", "method": {"name": "Harmonic phonons and their coupling to the electrons by linear response in r²SCAN, without spin–orbit coupling, and then the isotropic Eliashberg equations, with an assumed μ* of 0.13, the conventional value (arXiv:cond-mat/9604124), which we take at the phonons' root mean square energy", "program": "our DFT code", "known_error": "In our tests on 39 superconductors it gave 0.3 to 5.5 times the measured transition temperature, and typically 1.3 times, on 20 its λ was typically 1.5 times the value inferred from experiment, and a few metals that hardly superconduct, or don't, got transitions of up to 12 K, but no crystal in those tests has 4f moments."}, "notes": ["The mesh of phonons stands for a supercell 14 Å wide. The electrons' smearing of 0.4 eV, with which the phonons were calculated, can hide a weak charge-density wave. For the sums over the Fermi surface, the phonons and their coupling were interpolated onto a much denser mesh.", "The 4f moments of Tm, which would break the pairs and could remove any transition, are left out. Spin–orbit coupling is left out, which may matter with Tl.", "Our own script gets the gap at 0 K, which is Δ and not 2Δ, from the isotropic transition by Mitrović's fit, the coherence length from that gap, and the penetration depth from λ and the plasma energy, as means over directions for a crystal without defects.", "The remaining notes are on the crystal's structure and ground state.", "Tm is calculated as trivalent, with its 4f electrons held in the core, so their moment and levels are left out. Its PAW file is pslibrary's, regenerated with an added f projector that was set by agreement with VASP.", "The ground state's values with spin–orbit coupling are our DFT code's without it, plus the changes that VASP finds in r²SCAN, since our DFT code can't add it with our PAW files that hold 4f electrons in the core."], "structure": {"cell": {"a": 4.696}, "sites": [["Tm", "1a", 0, 0, 0], ["Tl", "3c", 0, 0.5, 0.5]], "relaxed_in": "r²SCAN", "starting_structure": "a measured one from the Crystallography Open Database"}, "values": {"electron_phonon_coupling_lambda": 0.66, "lambda_by_the_element_that_moves": {"Tm": 0.16, "Tl": 0.5}, "three_lowest_branches_share_of_lambda_percent": 35, "most_strongly_coupled_share_of_the_zone_that_gives_half_of_lambda_percent": 45, "superconducting_temperature_without_4f_moments_K": 1.5, "superconducting_temperature_at_other_mu_star_without_4f_moments_K": {"0.10": 2.1, "0.16": 1.0}, "superconducting_temperature_anisotropic_without_4f_moments_K": 1.6, "superconducting_temperature_by_mcmillans_formula_without_4f_moments_K": 1.7, "superconducting_temperature_by_allen_and_dynes_formula_without_4f_moments_K": 1.7, "superconducting_gap_without_4f_moments_meV": 0.24, "gap_spread_without_4f_moments_percent": 18, "london_penetration_depth_without_4f_moments_nm": 37, "coherence_length_without_4f_moments_nm": 520, "sommerfeld_coefficient_with_phonon_enhancement_mJ_per_K2_per_mol_of_formula_units": 7.5, "states_of_both_spins_at_fermi_level_per_eV_per_atom": 0.48, "plasma_energy_eV": 6.8, "root_mean_square_fermi_speed_1e6_m_per_s": 0.98, "coupling_weighted_logarithmic_mean_phonon_energy_meV": 6.6, "coupling_weighted_root_mean_square_phonon_energy_meV": 7.7, "lambda_times_mean_square_phonon_energy_meV2": 39, "phonon_energy_below_which_half_of_lambda_lies_meV": 6.8, "highest_phonon_energy_meV": 14}, "ground_state": {"method": "r²SCAN", "program": "our DFT code", "energy_above_hull_meV_per_atom": 0, "magnetic_order_without_4f_moments": "none"}, "notes_on_the_results": {"notes": ["The anisotropic transition temperature is from equations that let the gap vary over the Fermi surface, and follow the density of states away from the Fermi level. At a quarter of that temperature, the middle 90% of the states at the Fermi level have gaps of 0.22 to 0.26 meV, a spread of 18% of their mean.", "With an eighth of the points on the mesh for the Fermi surface, λ comes out within 1%, and the transition within 0.1 K. The full mesh's density of states is within 3% of the converged one. The phonons' own mesh wasn't refined. The phonons were calculated directly at none of the wavevectors that would double the primitive cell, so an instability there could be missed."]}, "run_times": {"this_property": ["Our DFT code, r²SCAN single point (4 atoms, 5×5×5 k-mesh): 9 s on 4 vCPUs (Intel Xeon).", "Our DFT code, r²SCAN relaxation, 2 runs (4 atoms, 2 steps): 15 s (500 k-points) and 25 s (2,048 k-points) on 4 vCPUs (Intel Xeon).", "Our DFT code, r²SCAN DFPT electron–phonon coupling with its ground state, Boltzmann resistivity and Eliashberg equations (4 atoms, 9×9×9 k-mesh, 3×3×3 q-mesh, 22×22×22 fine k- and q-mesh): 3.0 min on 16 vCPUs (AMD EPYC).", "Together these used 52 vCPU-minutes."]}}